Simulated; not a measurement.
{"material": "amorphous SiO₂/largely crystalline HfO₂ with an oxide layer of 75% Nd and 25% In", "family": "dipole layers between amorphous silica and largely crystalline hafnia", "design": {"dopant": "In", "codopant": "Nd", "share": 75}, "added_cations_1e14_per_cm2": {"In": 1.81, "Nd": 5.44}, "method": "Learned potentials made this structure. NEP89 quenched the two films, and PET-MAD relaxed them, and then, with every mass set to 25 u, melted the middle of the stack at 5000 K, held it at 3200 K for 4.5 ps, cooled it to 1400 K in 9 ps and then to 100 K, and relaxed it. r²SCAN in our DFT code at 500 eV (PAW, Γ point, dipole correction) then relaxed it for up to 12 steps, towards 0.12 eV/Å. Atoms tagged 0 stayed where the potentials put them, and those tagged 2 moved as one body. The undoped stacks' and crystalline oxides' values were calculated beforehand in our DFT code, with the same PAW files. A threshold shift is the vacuum step of a blank, which is the same stack with a layer of HfO₂, less this stack's. The learned potential is poor for open 4f shells, so it melted La in place of Nd, and only the DFT relaxation tells the two apart. There Nd is trivalent, with its 4f electrons held in the core, so their levels are left out of the gap.", "check_against_measurements": "This method missed its check: for six elements, differences between mean shifts were 0.32 V off, where 0.25 was allowed and predicting no change gives 0.44. That supports a large change's direction, and not its size. The other quantities are unchecked. No measured shift was compared for In. No measured shift was compared for Nd.", "limits": "There is no silicon channel, gate metal or fixed charge, and the layer was put at the interface by hand. The potentials have no explicit long-range electrostatics. PET-MAD's energies favour large dipoles more than r²SCAN's do, so it probably exaggerates differences between layers. The slab's free faces can set its gap. The melt's height is fixed by an assumed volume for each oxide, which the added thickness mostly repeats.", "note": "This is one small glass. Its step scatters from glass to glass by 0.6 to 1.2 V, depending on the layer, so only the mean of many is a prediction. A state's shares are as our DFT code divides it among the atoms, and another division would give other shares.", "caution": "Some of these results are doubtful; see the notes after them.", "zero_of_the_shifts": "The blank only adds HfO₂ to HfO₂, which should shift nothing, yet its vacuum step lies 0.26 ± 0.05 V from that of the stack with no layer, for an unknown cause. So the zero of these shifts is unsure by about that much, and those from the blank were mostly more negative than the measured ones.", "threshold_shift_of_all_cells_V": {"mean": -0.506, "standard_error": 0.07, "cells": 128, "mean_from_the_stack_with_no_layer": -0.242}, "r2SCAN": {"vacuum_step_hafnia_less_silica_eV": -1.35, "slab_gap_eV": 3.385, "highest_filled_state_shares": {"O": 0.95, "Si": 0.01, "Hf": 0.02, "Nd": 0.01, "In": 0.01}, "lowest_empty_state_shares": {"O": 0.51, "Si": 0.02, "Hf": 0.1, "Nd": 0.07, "In": 0.31}, "threshold_shift_V": -0.653, "largest_force_left_eV_per_angstrom": 0.087, "dopants": {"In": {"effective_coordination_number": 4.88, "oxygen_bond_angstrom": 2.171, "share_of_its_oxygens_on_Si": 0.2, "share_of_its_oxygens_on_Hf": 0.7}, "Nd": {"effective_coordination_number": 6.0, "oxygen_bond_angstrom": 2.411, "share_of_its_oxygens_on_Si": 0.59, "share_of_its_oxygens_on_Hf": 0.45}}, "Si_O_Si_bridges": 42, "oxygens_on_one_Si": 12, "O_O_bonds": 0}, "structure_from_the_learned_potentials": {"cell_angstrom": [10.5, 10.5, 30.0], "elements": "O O Si O Si Si Si O O O O Si O O O O O O O Si O Si O Si O Si Si O O Si O Si O O O O O Si O O Si O Si Si O O Si O O O O Si Si O O O Si O Si O O O O O O O O Si O Si Si O Hf O O Hf O Hf O O Hf O Hf O O O O O Hf Hf O O Hf O O O O Hf O O Hf O O O O O O O Hf Hf O O O O Hf O Hf O Hf Hf O O Hf Hf Hf O O Hf O O Hf O Hf O O O O Hf O Hf O O O O O O Nd O Nd O O O O Nd O Nd Nd O In In O O Nd O", "tags": "01110001101101101001010101101101101111000100010111111011000110001001110122111111122221211221121121211211112212212122222112221121222221112211212111111111111111111111", "positions_angstrom": [[1.367, 3.552, 9.206], [9.378, 6.265, 13.087], [7.079, 4.556, 9.633], [3.045, 5.046, 15.084], [2.68, 0.043, 7.411], [1.785, 3.06, 7.71], [7.221, 2.867, 6.095], [5.165, 8.646, 13.507], [8.826, 8.872, 11.11], [1.906, 1.447, 7.643], [6.368, 9.31, 11.499], [4.984, 8.498, 11.925], [5.672, 4.278, 8.798], [1.292, 9.126, 17.22], [5.164, 6.928, 11.59], [3.459, 10.0, 8.757], [8.15, 2.106, 15.783], [0.466, 3.497, 6.785], [2.461, 7.602, 8.737], [8.281, 0.487, 15.515], [6.526, 1.433, 5.694], [1.808, 8.51, 15.801], [8.234, 2.994, 7.447], [7.628, 9.917, 10.698], [9.153, 5.465, 6.717], [1.475, 5.596, 14.896], [8.598, 2.413, 11.198], [6.089, 9.77, 6.928], [8.006, 0.886, 11.168], [4.172, 4.094, 14.269], [8.081, 5.749, 9.036], [10.473, 8.859, 10.997], [10.183, 2.294, 10.828], [5.876, 3.805, 6.308], [8.383, 3.064, 12.646], [0.466, 7.354, 11.268], [1.497, 6.142, 13.364], [0.945, 3.307, 10.776], [10.291, 7.312, 8.03], [7.688, 7.738, 7.506], [4.943, 3.433, 7.619], [9.336, 0.218, 14.241], [8.811, 6.591, 7.838], [9.366, 3.856, 6.565], [3.839, 0.305, 6.264], [3.766, 8.769, 10.894], [5.399, 0.698, 6.66], [2.127, 2.607, 11.677], [6.691, 6.007, 13.553], [4.586, 4.65, 12.824], [1.247, 6.934, 15.865], [0.276, 6.098, 12.288], [5.77, 5.628, 12.287], [5.242, 8.067, 8.718], [6.63, 4.985, 11.116], [0.474, 4.731, 11.415], [3.756, 8.474, 9.289], [8.5, 3.417, 5.176], [6.584, 8.789, 8.095], [3.642, 0.564, 12.883], [8.814, 10.283, 16.883], [1.533, 9.385, 7.115], [3.312, 3.668, 7.408], [7.314, 9.8, 9.144], [3.276, 9.811, 19.176], [0.505, 9.265, 9.508], [5.182, 1.82, 7.85], [0.342, 10.383, 13.725], [7.897, 3.209, 9.976], [2.588, 1.736, 12.989], [1.046, 8.33, 8.294], [0.402, 9.872, 12.185], [8.437, 9.634, 23.29], [4.939, 0.57, 24.817], [6.969, 10.274, 14.901], [1.391, 0.076, 18.833], [1.419, 9.352, 21.049], [4.891, 5.462, 19.507], [8.465, 9.38, 21.18], [4.968, 9.35, 21.124], [10.293, 2.585, 20.718], [10.184, 5.502, 23.009], [1.432, 4.383, 23.294], [3.187, 0.246, 23.006], [3.185, 5.494, 22.999], [5.246, 9.245, 17.17], [10.187, 0.251, 22.998], [4.98, 4.06, 21.211], [1.46, 5.369, 19.449], [6.687, 6.97, 24.39], [1.435, 0.568, 24.818], [1.465, 4.597, 17.552], [5.2, 0.051, 18.712], [1.432, 3.01, 24.768], [0.27, 4.53, 15.106], [8.305, 4.393, 17.322], [4.932, 3.012, 24.772], [8.374, 5.259, 19.396], [3.184, 2.968, 22.812], [10.064, 9.253, 19.129], [6.668, 2.662, 20.682], [8.434, 5.822, 24.824], [1.626, 1.548, 20.465], [1.454, 4.062, 21.141], [1.349, 6.83, 20.922], [10.09, 1.341, 19.003], [10.185, 8.225, 22.811], [6.686, 8.223, 22.807], [6.688, 8.017, 20.713], [10.186, 6.972, 24.396], [4.936, 5.82, 24.813], [6.853, 9.38, 19.196], [10.187, 2.975, 22.81], [8.292, 4.111, 21.1], [3.187, 6.967, 24.387], [3.186, 8.219, 22.803], [10.188, 1.718, 24.392], [6.688, 0.251, 23.0], [6.687, 1.716, 24.396], [3.252, 2.699, 20.799], [8.468, 1.559, 20.978], [8.437, 0.568, 24.818], [1.436, 9.633, 23.29], [3.186, 1.717, 24.396], [10.198, 7.933, 20.722], [4.977, 6.881, 20.921], [8.436, 8.264, 24.764], [3.191, 8.203, 20.65], [4.935, 8.262, 24.761], [8.438, 3.01, 24.766], [4.936, 4.379, 23.293], [6.687, 5.498, 23.002], [8.436, 4.385, 23.296], [4.853, 1.586, 20.312], [5.014, 1.565, 17.251], [8.431, 6.817, 20.84], [1.438, 8.262, 24.762], [4.937, 9.633, 23.29], [3.308, 4.028, 19.297], [8.49, 0.128, 19.497], [1.438, 5.821, 24.82], [10.135, 4.002, 19.329], [6.681, 2.972, 22.815], [10.116, 6.522, 18.944], [7.636, 7.409, 15.914], [7.021, 1.445, 18.88], [4.624, 10.454, 14.996], [4.886, 5.5, 17.446], [3.374, 3.411, 17.037], [6.516, 4.024, 19.182], [3.295, 8.681, 15.401], [5.366, 3.716, 15.286], [1.859, 1.535, 17.557], [7.58, 8.198, 13.728], [0.748, 9.147, 14.7], [9.618, 8.01, 17.124], [8.357, 4.47, 14.334], [1.247, 1.21, 13.822], [6.709, 2.949, 17.211], [5.869, 7.281, 17.046], [3.24, 2.756, 14.129], [3.129, 6.656, 19.23], [10.349, 3.012, 17.117], [6.728, 6.651, 18.999]]}, "structure_after_r2SCAN": {"cell_angstrom": [10.5, 10.5, 30.0], "elements": "O O Si O Si Si Si O O O O Si O O O O O O O Si O Si O Si O Si Si O O Si O Si O O O O O Si O O Si O Si Si O O Si O O O O Si Si O O O Si O Si O O O O O O O O Si O Si Si O Hf O O Hf O Hf O O Hf O Hf O O O O O Hf Hf O O Hf O O O O Hf O O Hf O O O O O O O Hf Hf O O O O Hf O Hf O Hf Hf O O Hf Hf Hf O O Hf O O Hf O Hf O O O O Hf O Hf O O O O O O Nd O Nd O O O O Nd O Nd Nd O In In O O Nd O", "tags": "01110001101101101001010101101101101111000100010111111011000110001001110122111111122221211221121121211211112212212122222112221121222221112211212111111111111111111111", "positions_angstrom": [[1.367, 3.552, 9.206], [9.372, 6.28, 13.041], [7.099, 4.532, 9.614], [3.084, 4.98, 14.947], [2.68, 0.043, 7.411], [1.785, 3.06, 7.71], [7.221, 2.867, 6.095], [5.236, 8.536, 13.46], [8.838, 8.89, 11.142], [1.906, 1.447, 7.643], [6.376, 9.271, 11.469], [5.006, 8.436, 11.885], [5.672, 4.278, 8.798], [1.377, 9.085, 16.983], [5.196, 6.88, 11.512], [3.459, 10.0, 8.757], [8.274, 2.002, 15.6], [0.466, 3.497, 6.785], [2.461, 7.602, 8.737], [8.308, 0.379, 15.347], [6.526, 1.433, 5.694], [1.871, 8.397, 15.599], [8.234, 2.994, 7.447], [7.63, 9.923, 10.697], [9.153, 5.465, 6.717], [1.5, 5.498, 14.793], [8.585, 2.407, 11.195], [6.089, 9.77, 6.928], [7.961, 0.889, 11.186], [4.188, 4.024, 14.121], [8.081, 5.749, 9.036], [10.483, 8.83, 10.972], [10.162, 2.246, 10.796], [5.876, 3.805, 6.308], [8.39, 3.081, 12.624], [0.441, 7.312, 11.205], [1.511, 6.092, 13.275], [0.917, 3.264, 10.761], [10.291, 7.312, 8.03], [7.688, 7.738, 7.506], [4.943, 3.433, 7.619], [9.325, 0.006, 14.075], [8.811, 6.591, 7.838], [9.366, 3.856, 6.565], [3.839, 0.305, 6.264], [3.766, 8.74, 10.895], [5.399, 0.698, 6.66], [2.092, 2.556, 11.665], [6.661, 5.954, 13.524], [4.581, 4.573, 12.674], [1.254, 6.845, 15.748], [0.264, 6.064, 12.234], [5.78, 5.578, 12.23], [5.242, 8.067, 8.718], [6.696, 4.963, 11.099], [0.421, 4.687, 11.378], [3.756, 8.474, 9.289], [8.5, 3.417, 5.176], [6.584, 8.789, 8.095], [3.573, 0.472, 12.877], [8.834, 10.176, 16.72], [1.533, 9.385, 7.115], [3.312, 3.668, 7.408], [7.314, 9.8, 9.144], [3.336, 9.757, 18.902], [0.505, 9.265, 9.508], [5.182, 1.82, 7.85], [0.368, 10.294, 13.623], [7.895, 3.174, 9.943], [2.545, 1.666, 12.966], [1.046, 8.33, 8.294], [0.515, 9.866, 12.079], [8.533, 9.522, 22.975], [5.035, 0.457, 24.502], [6.976, 10.204, 14.749], [1.462, 0.029, 18.53], [1.507, 9.254, 20.77], [4.969, 5.366, 19.205], [8.562, 9.276, 20.866], [5.06, 9.263, 20.795], [10.352, 2.519, 20.397], [10.28, 5.39, 22.693], [1.528, 4.27, 22.979], [3.283, 0.134, 22.69], [3.281, 5.381, 22.684], [5.29, 9.109, 16.949], [10.283, 0.139, 22.682], [5.068, 3.967, 20.897], [1.55, 5.282, 19.122], [6.783, 6.857, 24.075], [1.531, 0.456, 24.503], [1.557, 4.521, 17.231], [5.27, -0.064, 18.462], [1.528, 2.898, 24.453], [0.276, 4.434, 14.913], [8.371, 4.333, 16.961], [5.028, 2.899, 24.457], [8.465, 5.186, 19.085], [3.28, 2.855, 22.497], [10.161, 9.19, 18.85], [6.759, 2.566, 20.377], [8.53, 5.709, 24.509], [1.696, 1.476, 20.162], [1.534, 3.976, 20.823], [1.435, 6.741, 20.586], [10.162, 1.293, 18.679], [10.281, 8.112, 22.496], [6.782, 8.111, 22.492], [6.788, 7.922, 20.403], [10.282, 6.86, 24.081], [5.032, 5.708, 24.498], [6.938, 9.306, 18.919], [10.283, 2.863, 22.495], [8.41, 4.004, 20.78], [3.283, 6.854, 24.072], [3.282, 8.107, 22.488], [10.284, 1.606, 24.077], [6.784, 0.138, 22.685], [6.783, 1.604, 24.08], [3.332, 2.6, 20.494], [8.551, 1.46, 20.666], [8.533, 0.456, 24.503], [1.532, 9.521, 22.974], [3.282, 1.604, 24.081], [10.281, 7.847, 20.413], [5.074, 6.795, 20.602], [8.532, 8.151, 24.448], [3.269, 8.114, 20.333], [5.031, 8.149, 24.446], [8.534, 2.898, 24.45], [5.032, 4.266, 22.978], [6.783, 5.386, 22.687], [8.532, 4.273, 22.98], [4.937, 1.5, 20.026], [5.036, 1.436, 16.974], [8.526, 6.705, 20.542], [1.534, 8.15, 24.447], [5.033, 9.52, 22.974], [3.388, 3.932, 18.992], [8.573, 0.046, 19.165], [1.534, 5.708, 24.504], [10.217, 3.935, 18.995], [6.777, 2.859, 22.499], [10.185, 6.459, 18.616], [7.796, 7.321, 15.71], [7.087, 1.367, 18.57], [4.671, 10.324, 14.883], [4.998, 5.371, 17.166], [3.449, 3.295, 16.781], [6.627, 3.935, 18.879], [3.348, 8.527, 15.181], [5.4, 3.609, 15.105], [1.923, 1.497, 17.249], [7.608, 8.127, 13.569], [0.773, 9.012, 14.53], [9.727, 7.966, 16.876], [8.391, 4.516, 14.298], [1.194, 1.166, 13.817], [6.757, 2.858, 16.924], [5.965, 7.168, 16.749], [3.229, 2.695, 14.073], [3.222, 6.571, 18.912], [10.42, 2.955, 16.854], [6.83, 6.574, 18.69]]}, "notes_on_the_results": {"known_limit": "Where our DFT code holds a lanthanide's 4f shell in the core, it uses pslibrary's PAW files with an added f projector. That projector was set by agreement with VASP, so a repeat in VASP isn't wholly independent. "}, "run_times": ["melt and quench of 2 cells with the learned potential PET-MAD, 64 runs (164 atoms): 2,383 to 6,488 s each on 4 vCPUs (AMD EPYC, Intel Xeon).", "r²SCAN relaxation in our DFT code, 128 runs (164 atoms): 178 to 1,226 s each on 16 vCPUs (AMD EPYC, Intel Xeon).", "HSE06 single point in our DFT code, 4 runs (164 atoms): 500 to 1,017 s each on 16 vCPUs (AMD EPYC, Intel Xeon)."]}